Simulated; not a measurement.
{"formula": "Mg3Hf2TiN6", "space_group": "C2/m", "property": "Seebeck coefficient against doping and temperature", "of": {"carriers": "holes"}, "method": {"name": "Boltzmann equation at a constant relaxation time, on r²SCAN's bands with spin–orbit coupling", "program": "The DFT code and BoltzTraP2 26.3.1", "known_error": "In our only tests with gaps over 1 eV in r²SCAN, on three oxides and TiCoSb, whose gaps reach 2.2 eV, it fell short of all 14 measured coefficients, typically by a third."}, "notes": ["BoltzTraP2 interpolated the bands from 505 k-points that symmetry leaves distinct, and misses further points near the edges by about 2 meV.", "Each mass is that of one parabolic band with as many holes and the same conductivity or Seebeck coefficient. Those are of the holes alone, and count the undoped crystal's own among them.", "The values without an axis are for grains of all orientations side by side. In so low a symmetry the axes are the conductivity's principal ones, which are found anew at each doping and temperature.", "While one sign of carrier conducts, the coefficient depends on how the relaxation time changes with energy, and not on its length. The second set of values has scattering in proportion to the density of states, which in doped crystals missed measurements by more, nearly always falling short, and sometimes had the wrong sign.", "Doping only moves the Fermi level in the static crystal's bands, which is crude at 10²¹ per cm³. Phonon drag and polarons are left out, and whether the crystal can be so doped or so heated isn't calculated."], "caution": "Some of these results are doubtful; see the notes after them.", "values": {"net_doping_per_cm3": [1e+18, 1e+19, 1e+20, 1e+21], "seebeck_coefficient_microvolt_per_K": {"300 K": [489, 300, 155, 76], "600 K": [652, 456, 273, 129], "900 K": [635, 532, 339, 166]}, "seebeck_coefficient_with_scattering_by_density_of_states_microvolt_per_K": {"300 K": [386, 197, 54, 48], "600 K": [520, 324, 148, 74], "900 K": [493, 411, 226, 103]}, "seebeck_coefficient_by_axis_microvolt_per_K": {"best conducting": {"300 K": [475, 285, 136, 78], "600 K": [630, 433, 253, 128], "900 K": [643, 518, 327, 175]}, "second": {"300 K": [487, 297, 145, 74], "600 K": [641, 445, 263, 134], "900 K": [614, 530, 340, 164]}, "third": {"300 K": [556, 369, 236, 75], "600 K": [714, 516, 322, 126], "900 K": [654, 553, 356, 157]}}, "conductivity_over_relaxation_time_1e18_per_ohm_m_s": {"300 K": [0.042, 0.41, 3.6, 27], "600 K": [0.033, 0.33, 3.1, 27], "900 K": [0.032, 0.29, 2.9, 27]}, "conductivity_over_relaxation_time_by_axis_1e18_per_ohm_m_s": {"best conducting": {"300 K": [0.061, 0.59, 4.8, 28], "600 K": [0.04, 0.4, 3.7, 28], "900 K": [0.036, 0.33, 3.2, 28]}, "second": {"300 K": [0.05, 0.49, 4.3, 27], "600 K": [0.037, 0.36, 3.4, 28], "900 K": [0.035, 0.31, 3.1, 28]}, "third": {"300 K": [0.014, 0.15, 1.7, 26], "600 K": [0.021, 0.21, 2.2, 26], "900 K": [0.025, 0.23, 2.3, 24]}}, "undoped_seebeck_coefficient_microvolt_per_K": {"600 K": -244, "900 K": -174}, "undoped_seebeck_coefficient_with_scattering_by_density_of_states_microvolt_per_K": {"600 K": -315, "900 K": -286}, "undoped_seebeck_coefficient_by_axis_microvolt_per_K": {"best conducting": {"600 K": -353, "900 K": -254}, "second": {"600 K": -194, "900 K": -151}, "third": {"600 K": -117, "900 K": -68}}, "undoped_conductivity_over_relaxation_time_1e18_per_ohm_m_s": {"600 K": 0.00022, "900 K": 0.015}, "undoped_conductivity_over_relaxation_time_by_axis_1e18_per_ohm_m_s": {"best conducting": {"600 K": 0.00027, "900 K": 0.019}, "second": {"600 K": 0.00022, "900 K": 0.015}, "third": {"600 K": 0.00015, "900 K": 0.011}}, "undoped_carriers_of_each_sign_per_cm3": {"600 K": 2600000000000000.0, "900 K": 1.9e+17}, "fermi_level_below_the_valence_band_top_eV": {"300 K": [-0.07, -0.01, 0.07, 0.21], "600 K": [-0.23, -0.11, 0.02, 0.19], "900 K": [-0.42, -0.24, -0.06, 0.17]}, "conductivity_mass_in_electron_masses": {"300 K": [0.67, 0.69, 0.78, 1.0], "600 K": [0.86, 0.87, 0.91, 1.0], "900 K": [0.97, 0.97, 0.99, 1.1]}, "seebeck_mass_in_electron_masses": {"300 K": [0.97, 1.0, 1.4, 2.6], "600 K": [1.7, 1.7, 1.9, 2.5], "900 K": [2.1, 2.1, 2.2, 2.4]}, "highest_power_factor_over_relaxation_time_1e10_W_per_m_K2_s": {"300 K": 16, "600 K": 45, "900 K": 73}, "doping_at_that_power_factor_per_cm3": {"300 K": 9e+20, "600 K": 1e+21, "900 K": 1e+21}, "seebeck_coefficient_at_that_power_factor_microvolt_per_K": {"300 K": 79, "600 K": 129, "900 K": 166}, "with_a_coefficient_of_at_least_100_microvolt_per_K": {"highest_power_factor_over_relaxation_time_1e10_W_per_m_K2_s": {"300 K": 14}, "doping_at_that_power_factor_per_cm3": {"300 K": 5e+20}, "seebeck_coefficient_at_that_power_factor_microvolt_per_K": {"300 K": 101}}, "gap_of_these_bands_eV": 1.07}, "structure": {"cell": {"a": 13.595, "b": 3.129, "c": 6.229, "beta": 102.96}, "sites": [["Mg", "2a", 0, 0, 0], ["Mg", "4i", 0.3371, 0, 0.6676], ["Hf", "4i", 0.3352, 0, 0.172], ["Ti", "2c", 0, 0, 0.5], ["N", "4i", 0.1592, 0, 0.5844], ["N", "4i", 0.1681, 0, 0.0772], ["N", "4i", 0.498, 0, 0.2674]], "relaxed_in": "r²SCAN", "starting_structure": "a calculated one from the Alexandria database"}, "ground_state": {"method": "r²SCAN", "program": "dft", "energy_above_hull_meV_per_atom": 25, "magnetic_order": "none"}, "notes_on_the_results": {"notes": ["The undoped crystal's own electrons and holes change the coefficient by 10 μV/K or more up to 10¹⁸ per cm³ at 900 K, and the second set's often at heavier doping and lower temperature too. Those values hang on the gap, and on giving electrons and holes the same relaxation time. r²SCAN usually makes a gap too narrow. HSE06 gives these bands a gap of 1.73 eV.", "The bands have a gap of 1.07 eV, against a gap of 1.09 eV without spin–orbit coupling.", "Within 0.3 eV of their top, the valence bands have maxima at Γ (one valley), at Γ (one valley, 0.06 eV lower) and at Γ (one valley, 0.20 eV lower).", "The undoped values hang on the gap, and the coefficient above all on the assumption that electrons and holes have the same relaxation time. At 600 K they hold only for a perfect crystal, since a real one's defects can outnumber so few carriers. At 300 K the gap is too wide for the sums to give them.", "The highest power factor is sought among the dopings of 10¹⁷ to 10²¹ per cm³ that give the coefficient the carriers' own sign, and leave the Fermi level within 0.5 eV of the gap. At 600 and 900 K it is still rising at one of those limits. At 300 K its coefficient is under 100 μV/K in size, so the carriers' own conduction of heat would leave a poor thermoelectric.", "The remaining notes are on the crystal's structure and ground state.", "At its size, the gap in r²SCAN is typically 20 to 40% too narrow, by our tests, and can be under half the real one."]}, "run_times": {"this_property": ["r²SCAN+SOC single point with band energies, 3 runs (12 atoms, 80 k-points): from 15 s (bands at 82 k-points) to 49 s (bands at 243 k-points) on 16 vCPUs, summing to 91 s.", "BoltzTraP2, band interpolation and Boltzmann transport (12 atoms, 7 bands, 505 irreducible k-points): 7 s on 4 vCPUs (AMD EPYC).", "BoltzTraP2, band interpolation and search for valleys (12 atoms, 7 bands, 505 irreducible k-points): 5 s on 4 vCPUs (AMD EPYC).", "Together these used 25 vCPU-minutes."]}}